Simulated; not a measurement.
{"formula": "TiNi", "space_group": "Pm-3m", "property": "a calculation that gave no result", "of": "the elastic constants, and the bulk, shear and Young's moduli, in a hybrid", "method": {"name": "small strains in a hybrid, starting from the crystal as relaxed in B3LYP", "program": "dft", "in_general": "The crystal is strained slightly along each independent direction, in the hybrid that relaxed it and its own magnetic order. Each cell's atoms are relaxed on a coarse k-mesh, and r²SCAN's change of stress on a fine one corrects for that, except in a magnetic or correlated insulator, or where a strain nearly closes r²SCAN's gap. The moduli are Hill's means at 0 K. The DFT code relaxes the crystal and each strained cell's atoms, and gives the stresses. Our own scripts combine them and fit the constants."}, "notes": ["Its times may leave out other runs that it had begun."], "structure": {"cell": {"a": 3.046}, "sites": [["Ti", "1a", 0, 0, 0], ["Ni", "1b", 0.5, 0.5, 0.5]], "relaxed_in": "B3LYP", "starting_structure": "a calculated one from the Materials Project"}, "notes_on_the_results": {"notes": ["The electrons did not reach self-consistency."]}, "run_times": {"this_calculation": ["r²SCAN relaxation in a fixed cell for the elastic constants, with its SCF unconverged, 5 runs (2 atoms, 27×27×27 k-mesh, spin-polarised): 27 s to 4.5 min each on 16 vCPUs, summing to 14 min.", "r²SCAN relaxation in a fixed cell for the elastic constants, 2 runs (2 atoms, 27×27×27 k-mesh, spin-polarised, 1 step): 27 to 39 s each on 16 vCPUs.", "Together these used 3.9 vCPU-hours."]}}